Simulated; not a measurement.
{"formula": "HfCoAs", "space_group": "Pnma", "property": "optical response and colour of a metal", "method": {"name": "r²SCAN", "program": "dft", "known_error": "In our tests on 21 metals, its reflectance near 633 nm missed the measured one by 4 percentage points in the median, but by 19 to 28 in copper, TiN and AuAl₂, and in an earlier test by 38 in VN."}, "notes": ["The spectrum is that of independent particles, without local fields or spin–orbit coupling. The free electrons' damping isn't calculated, but taken as 0.1 eV. The transitions between bands are smeared by 0.1 eV, and their lifetimes, which would smooth peaks and dips, are left out.", "A reflectance is a flat surface's at normal incidence, and the colour is that of its mirror reflection in daylight. They and ε are means over polarisations. The film is free-standing and has that mean ε, and the sunlight is AM1.5G. The sphere is far smaller than the wavelength, and a value for a range is a mean over photon energy.", "The remaining notes are on the crystal's structure and ground state.", "A real form can lie above another if it is made at high pressure or temperature. DFT can also misrank two forms, as r²SCAN puts rutile above anatase, and hcp Co above bcc.", "r²SCAN puts the magnetic metals Cr, Fe and Co too low in energy beside many of their compounds, so one that has been made can seem unstable, most of all where that element is among its competing phases."], "caution": "Some of these results are doubtful; see the notes after them.", "structure": {"cell": {"a": 6.431, "b": 3.797, "c": 7.195}, "sites": [["Hf", "4c", 0.0193, 0.25, 0.1875], ["Co", "4c", 0.1377, 0.25, 0.5637], ["As", "4c", 0.2683, 0.25, 0.8849]], "relaxed_in": "r²SCAN", "starting_structure": "a calculated one from the Materials Project"}, "values": {"unscreened_plasma_energy_of_free_electrons_eV": null, "polarisation_of_plasmon_and_onset": "none, as they are those of the mean ε", "lowest_plasmon_eV": null, "interband_onset_eV": null, "reflectance_percent": {"450 nm": 48, "550 nm": 47, "633 nm": 52, "650 nm": 52}, "permittivity_at_633_nm": {"ε1": 5.7, "ε2": 21}, "interband_ε2": {"0.5 eV": 28, "0.75 eV": 27, "1 eV": 36, "1.25 eV": 36, "1.5 eV": 29, "2 eV": 21, "3 eV": 16, "5 eV": 9.4}, "colour_CIELAB": {"L*": 75, "a*": 3, "b*": 1, "C*": 3}, "sunlight_absorbed_by_an_opaque_piece_percent": 47, "daylight_through_a_10_nm_film_percent": 23, "width_of_hyperbolic_range_eV": 0.0, "absorption_of_a_small_sphere_in_water_um2_per_um3": {"400 to 700 nm": 12, "700 to 1350 nm": 3.6}, "mean_interband_ε2_from_800_to_2500_nm": 32}, "ground_state": {"method": "r²SCAN", "program": "dft", "energy_above_hull_meV_per_atom": 46, "magnetic_order": "none"}, "notes_on_the_results": {"notes": ["In this method it is a semimetal, whose few free carriers depend on how the Fermi level is smeared. Their plasma energy comes out about 0.8 eV (0.7 along a, 0.9 along b and 0.7 along c), which is too rough to count as a value, and the plasmon gets none either.", "Up to 8 eV, the mean ε₂ of the transitions between bands has local peaks of 40 at 1.1 eV and 11 at 6.4 eV. It is already over 1 at 0.3 eV, the lowest energy that is looked at, so no onset is given.", "At 633 nm, depending on the polarisation, it reflects 48% along a, 54% along b and 53% along c, a contrast of 6 points.", "The absorption of a small sphere of it in water has no strong, clear peak between 0.5 and 5 eV, but rises to 40 μm² per μm³ by 5 eV. The sphere's plasmon needs ε₁ near −3.5 and a small ε₂.", "From 2.72 eV to 3.44 eV, ε₁ is negative for one polarisation and positive for another, and that is the widest of several such stretches. But to count as hyperbolic it has to be larger in size than ε₂ in both, and no such range is 0.05 eV wide. Within that stretch it comes nearest at 3.12 eV, where ε is 6.4 + 16i along a, 3.9 + 16i along b and −1.6 + 15i along c.", "The remaining notes are on the crystal's structure and ground state.", "The crystal lies 46 meV per atom above another structure of this formula, one from Alexandria in space group F-43m.", "The ground state's bands, in r²SCAN, touch or overlap only slightly, and that functional can close a real gap."]}, "run_times": {"this_property": ["r²SCAN single point with independent-particle optics (12 atoms, 200 k-points, 94 empty bands): 45 min on 4 vCPUs (AMD EPYC)."]}}